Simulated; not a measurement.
{"step": "SiH3F* → SiH2F* + H*", "face": "CoSi(100)", "about": "Part of a network of reactions for the thermal atomic layer deposition of CoSi on itself. The slab was cut from the crystal at rev-vdW-DF2's lattice (a = 4.419 Å), and is 7.5 Å thick, with its lowest 50% of atoms held and Co and Si outermost. In rev-vdW-DF2 it had the lowest surface energy, by only 1 to 3%, of 29 endings of 6 low-index faces that aren't polar, each in its smallest cell, at chemical potentials midway between those of the film's equilibria with its two neighbouring solids. In rev-vdW-DF2's tests of this slab with Cl, CO and an adatom, a finer k-mesh than the energies' moved an energy of adsorption by up to 0.008 eV (0.5%), a wider cell (where the site was the same) by 0.005 eV (0.3%), and more held layers by 0.01 eV (0.7%), where the percentages are of those energies' mean size. The clean slab has no moment in rev-vdW-DF2, but r²SCAN+rVV10 has a magnetic state that is 20 meV an atom lower, which isn't used.", "method": "Plane-wave PAW DFT in our DFT code. rev-vdW-DF2 made the structures and vibrations, from starts that learned potentials proposed, and r²SCAN+rVV10, optB88-vdW and RPBE are single points on those structures. optB88-vdW is close kin to rev-vdW-DF2, so their agreement shows little, and RPBE has no dispersion, so it binds large fragments too weakly. A star marks what is adsorbed. Each fragment is alone in its cell on a clean face, where a film that grows is crowded and rough. Energies are electronic, with no zero-point energy unless they say so. The slab is Co48Si48, with its lowest 48 atoms held, in a cell of 1.17 nm² by 22.5 Å, with a dipole correction. Its k-mesh is 2×2 shifted for structures and 3×3 for energies, which are extrapolated from a Gaussian smearing of 0.2 eV. Each energy had a search for lower electronic states. rev-vdW-DF2's also tested for a magnet, and the other methods have spin only where it found one. Wavenumbers are with the slab held still, so by the reduced mass the stretch of a bond to one of its atoms is too low, by up to about half where that atom is much the lighter. Reactants and products are each at their lowest found, and apart, from runs that aren't among those timed here. For a metal complex that any cycle doses, a whole silane, H2, O2, O3 and N2O, that is only among the forms in which it lands from the gas. Free molecules and solids were relaxed in rev-vdW-DF2 too, in cells and meshes of their own, and each method has one cutoff for them and the slab. Atoms count as bonded within 1.22 times the sum of their covalent radii plus 0.1 Å, and hollows of different stacking aren't told apart.", "search": "The learned potential PET-MAD began 18 scans and 40 guesses with the bonds half made, and refined the lowest, which it also tried at 24 other places. Another learned potential climbed from 32 copies of the lowest tops. DFT tried 4 of the lowest paths, and a lower one may exist. Moves between sites and conformers are taken to be faster than the step. One calculator jumped between all these structures, which is the likely cause of any warning on its trajectory's energy.", "known_errors": ["Against 15 barriers of small molecules on Ru, Rh, Ir and NiAl, derived from measurements (three are those of functionals that match molecular beams, one of them RPBE), the mean absolute error was 0.41 eV (46% of the mean size) in rev-vdW-DF2, 0.50 (55%) in r²SCAN+rVV10, 0.35 (39%) in optB88-vdW and 0.16 (18%) in RPBE. On average rev-vdW-DF2 put the 7 from the gas 0.56 eV (77%) too low, the 5 splittings on the surface 0.29 eV (31%) too low and the 3 recombinations 0.28 eV (22%) too high. In rev-vdW-DF2, 29 differences between them of over 0.2 eV (0.87 on average) were 58% off, and 86% had the right sign. So rev-vdW-DF2 missed our pass mark (0.2 eV and 25%, with differences under 50% off and 85% right in sign). RPBE met it. Trends between faces are barely tested. No measured case had a halogen, a precursor or a large ligand, or was on Mo or a silicide.", "A random 162 steps were searched again on PET-MAD alone, about three times as hard and from another seed. In rev-vdW-DF2 its top was over 0.1 eV lower (about 14% of a typical barrier) in 24, and that much higher in 11. Only 10 of the lower ones were converged saddles that lead to the products, and those were at most 0.5 eV lower.", "As a test of the program alone, VASP made r²SCAN+rVV10 single points on the same structures for 1099 steps of smaller fragments without spin. Its barriers differed from our DFT code's by a mean 0.004 eV (0.6% of their mean size), and by at most 0.03."], "outcome": "The top is a saddle that was converged on DFT's forces, with a negative curvature along its mode. DFT relaxations from its two sides gave the structures before and after it. Those could stop at 0.05 eV/Å, so either may be a shelf and no true minimum.", "top_above_the_reactants_eV": {"rev-vdW-DF2": 0.16, "r²SCAN+rVV10": 0.12, "optB88-vdW": 0.24, "RPBE": 0.21, "range": "0.12 eV, 66% of their mean size (0.12 eV without RPBE)"}, "top_above_the_free_molecule_eV": {"rev-vdW-DF2": -1.0, "r²SCAN+rVV10": -1.25, "optB88-vdW": -0.86, "RPBE": -0.42, "range": "0.83 eV, 94% of their mean size (0.39 eV without RPBE)", "signs": "agree"}, "reaction_energy_eV": {"rev-vdW-DF2": -0.38, "r²SCAN+rVV10": -0.51, "optB88-vdW": -0.24, "RPBE": -0.25, "range": "0.27 eV, 78% of their mean size (0.27 eV without RPBE)", "signs": "agree"}, "rates": {"about": "By transition-state theory, at kT/h over the highest in free energy of the top and the two sides, with no tunnelling, diffusion or count of equivalent paths. Where two fragments meet, a constant is per site, and is to be multiplied by both coverages. The adsorbate's atoms vibrate harmonically on a rigid slab, with imaginary modes and those under 50 cm⁻¹ raised to that, which understates the entropy of what is loosely bound.", "°C": [200, 300, 400], "forward": {"rev-vdW-DF2_zero_point_change_to_the_top_eV": -0.09, "rev-vdW-DF2_prefactor_over_the_top_at_300_°C_per_s": "3.3e+12", "log10_rate_constant_per_s": {"rev-vdW-DF2": [11.7, 11.9, 12.0], "r²SCAN+rVV10": [12.1, 12.3, 12.3], "optB88-vdW": [10.9, 11.2, 11.4], "RPBE": [11.2, 11.5, 11.7], "range": [1.2, 1.1, 0.9], "range_without_RPBE": [1.2, 1.1, 0.9]}}, "backward": {"rev-vdW-DF2_zero_point_change_to_the_top_eV": -0.05, "rev-vdW-DF2_prefactor_over_the_top_at_300_°C_per_s": "2.2e+13", "log10_rate_constant_per_s": {"rev-vdW-DF2": [8.1, 9.1, 9.7], "r²SCAN+rVV10": [7.1, 8.2, 9.0], "optB88-vdW": [8.7, 9.6, 10.2], "RPBE": [9.0, 9.8, 10.4], "range": [1.9, 1.6, 1.4], "range_without_RPBE": [1.6, 1.4, 1.2]}}, "from_the_gas": {"about": "Of an ideal gas that is trapped at every collision, and then either leaves or takes this step, on 15 sites a nm².", "collisions_per_site_and_s_at_10_Pa": [11000.0, 10000.0, 9600.0], "log10_chance_per_collision": {"rev-vdW-DF2": [0.0, 0.0, 0.0], "r²SCAN+rVV10": [0.0, 0.0, 0.0], "optB88-vdW": [0.0, 0.0, 0.0], "RPBE": [0.0, -0.1, -0.2], "range": [0.0, 0.1, 0.2], "range_without_RPBE": [0.0, 0.0, 0.0]}}}, "in_rev-vdW-DF2": {"apart": {"SiH3F*": "Si to 1 Co; H to 1 Co", "SiH2F*": "Si to 2 Co and 2 Si; H to 1 Co", "H*": "H to 1 Co and 1 Si"}, "along_the_path": {"before": {"eV_against_the_top_on_the_structures_mesh": -0.18, "parting_Si2–H5_Å": 1.77, "bonded": "Si to 1 Co and 1 Si; H to 1 Si; H to 1 Co"}, "top": {"eV_against_the_top_on_the_structures_mesh": 0.0, "parting_Si2–H5_Å": 2.46, "bonded": "Si to 1 Co and 1 Si; H to 1 Si; H to 1 Co"}, "after": {"eV_against_the_top_on_the_structures_mesh": -0.01, "parting_Si2–H5_Å": 2.65, "bonded": "Si to 1 Co and 1 Si; H to 1 Si; H to 2 Co"}}, "at_the_top": {"bonds_to_the_slab_Å": {"Si2–Co(s)": [2.17], "Si2–Si(s)": [2.56], "H3–Si(s)": [1.73], "H5–Co(s)": [1.54]}, "own_bonds_Å": {"F1–Si2": 1.62, "Si2–H3": 1.68, "Si2–H4": 1.5}, "bader_charge_e": -0.29, "bader_charges_e": {"F1": -0.86, "Si2": 2.05, "H3": -0.69, "H4": -0.62, "H5": -0.17}, "work_function_eV": {"clean": 4.79, "with_it": 4.94}, "d_band_centre_of_the_bonded_atoms_when_clean_eV": -1.05, "largest_move_of_a_slab_atom_Å": 0.14, "wavenumbers_cm-1": "382i 44 95 178 229 316 363 478 721 773 820 1148 1366 1685 2115", "structure_Å": "F1 0.00 0.00 3.04; Si2 0.30 1.21 2.01; H3 -1.28 1.74 1.77; H4 0.69 2.38 2.86; H5 2.40 0.90 0.76; Si(s) -1.20 1.88 0.04; Co(s) 1.05 0.83 0.01"}}, "doubts": ["Some of these results are doubtful; see the notes after them."], "notes_on_the_results": {"doubts": ["On PET-MAD the molecule broke as it landed in 21 of 40 tries, so it probably also has a faster way to split than this one."]}, "run_times": ["a search for a fragment's poses with the learned potential PET-MAD (101 atoms): 513 s on 16 vCPUs (AMD EPYC).", "a search for a step's saddles with the learned potential PET-MAD (101 atoms): 1,002 s on 16 vCPUs (Intel Xeon).", "rev-vdW-DF2 search for a saddle and its ends in our DFT code, with the learned potential PET-MAD choosing the steps, 2 runs (101 atoms): 339 to 645 s each on 16 vCPUs (AMD EPYC).", "rev-vdW-DF2 relaxation of a slab in our DFT code (96 atoms): 26 s on 16 vCPUs (AMD EPYC).", "rev-vdW-DF2 single point on a slab in our DFT code, with a search for lower electronic states, 3 runs (96 to 101 atoms): 20 to 750 s each on 16 vCPUs (AMD EPYC, Intel Xeon).", "r²SCAN+rVV10 single point on a slab in our DFT code, with a search for lower electronic states, 2 runs (96 to 101 atoms): 140 to 162 s each on 16 vCPUs (AMD EPYC).", "optB88-vdW single point on a slab in our DFT code, with a search for lower electronic states, 2 runs (96 to 101 atoms): 38 to 90 s each on 16 vCPUs (AMD EPYC, Intel Xeon).", "RPBE single point on a slab in our DFT code, with a search for lower electronic states, 2 runs (96 to 101 atoms): 33 to 50 s each on 16 vCPUs (AMD EPYC, Intel Xeon).", "searches for saddles and their ends with a learned potential, and not DFT (101 atoms): 21 s on one shared H100.", "rev-vdW-DF2 force constants of an adsorbate by finite differences in our DFT code (101 atoms): 1,796 s on 16 vCPUs (Intel Xeon)."]}